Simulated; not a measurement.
{"formula": "CaB4O7", "space_group": "Pmn2_1", "property": "point defect", "of": {"defect": "Li on Ca's site"}, "method": {"name": "DD-RSH-CAM supercell at one k-point, with the atoms held where r²SCAN left them after a search in PBEsol, and corrected for its size", "program": "VASP 6.6.1, with our DFT code for the band gap and the permittivities, and pydefect 0.10.1 for the correction", "known_error": "Four deep acceptors' levels were 0.4 to 1.2 eV deeper than measured."}, "notes": ["Charges from +1 to −1 were calculated, in a supercell of 120 atoms whose images lie 9.5 Å apart. There, at one mean-value k-point, away from Γ, VASP relaxed nine defect structures with PBEsol, and then, with r²SCAN, the best at each charge that the defect held. A relaxation stops, often at its first step in the second functional, once it is predicted to gain under 4 meV more in the first or 8 meV in the second, and that gain is counted. One that runs out of steps may have up to 50 meV left. The size correction (after Kumagai and Oba) uses a static permittivity of 9.9 to 13.5 by axis.", "VASP then ran DD-RSH-CAM on four of the defect's structures and on the perfect cell, with the atoms held. Those are the states that were stable in r²SCAN or might become so, and the hybrid hasn't tested any other charge. The valence-band top is the perfect cell's highest level, moved by r²SCAN's step from its k-point to the true top, and the gap of 11.0 eV is DD-RSH-CAM's by our DFT code. DD-RSH-CAM's share of exact exchange falls from 100% at short range to 33% at long range, which is the inverse of the crystal's electronic permittivity, and is half way between at 0.3 Å.", "This Li has no valence electron left to give once the defect's charge is −1, so at +1 the further holes are on the host's atoms. Only the nearest neighbours are listed, so longer bonds may be left out.", "The remaining notes are on the crystal's structure and ground state.", "A real form can lie above another if it is made at high pressure or temperature. DFT can also misrank two forms, as r²SCAN puts rutile above anatase, and hcp Co above bcc.", "The gap in r²SCAN is typically 20 to 30% too narrow, by our tests."], "caution": "Some of these results are doubtful; see the notes after them.", "values": {"host_band_gap_eV": 11.03, "stable_charges": [1, 0, -1], "further_charges_may_be_stable": true, "transition_levels": [{"charges": "+1/0", "above_valence_band_eV": 1.34, "below_conduction_band_eV": 9.7}, {"charges": "0/-1", "above_valence_band_eV": 2.36, "below_conduction_band_eV": 8.68}]}, "structure": {"cell": {"a": 10.583, "b": 4.367, "c": 4.192}, "sites": [["Ca", "2a", 0, 0.1955, 0], ["B", "4b", 0.1206, 0.6731, 0.4933], ["B", "4b", 0.2493, 0.8218, 0.0164], ["O", "2a", 0, 0.7831, 0.6033], ["O", "4b", 0.1336, 0.7229, 0.1529], ["O", "4b", 0.1378, 0.3522, 0.5704], ["O", "4b", 0.2251, 0.8629, 0.6571]], "relaxed_in": "r²SCAN", "starting_structure": "a calculated one from the Materials Project"}, "ground_state": {"method": "r²SCAN", "program": "our DFT code", "energy_above_hull_meV_per_atom": 6, "magnetic_order": "none"}, "notes_on_the_results": {"notes": ["As the Fermi level rises through the gap, the defect's charge goes from +1 to 0, then −1. (+1/0) lies 1.34 eV above the valence-band top and 9.70 eV below the conduction-band bottom. (0/−1) lies 2.36 eV above the valence-band top and 8.68 eV below the conduction-band bottom.", "Counting from the valence-band top, the study from r²SCAN's energies, in HSE06's gap of 8.6 eV, has (0/−1) at 1.66 eV. That puts (0/−1) 6.93 eV below HSE06's conduction-band bottom. That study's energy at a charge of 0 isn't plain r²SCAN's, whose self-interaction tends to spread a carrier. The trapped hole's energy is taken from its orbital, as calculated in the same structure without that carrier.", "At a charge of −1, it has 3 O at 1.97 to 2.00 Å, where Ca had 9 O at 2.42 to 2.88 Å (of which 6 O are now 2.81 to 3.54 Å away), and lies 0.7 Å off the site. At a charge of 0, with one unpaired electron and 80% of the atoms' spin on one O, it has 3 O at 1.96 to 2.00 Å, where Ca had 9 O at 2.42 to 2.88 Å (of which 6 O are now 2.87 to 3.57 Å away), and lies 0.7 Å off the site. At a charge of +1, it has 4 O at 1.94 to 2.47 Å, where Ca had 9 O at 2.42 to 2.88 Å (of which 5 O are now 2.71 to 3.58 Å away), and lies 0.8 Å off the site, and one O atom has moved 0.8 Å off its site, and two O have formed a bond of 1.53 Å.", "At a charge of +1, DD-RSH-CAM leaves a force of 1.7 eV/Å, net of any in the perfect cell, on an atom, so that state might gain up to some tenths of an eV by relaxing. With self-interaction taken out, the study in r²SCAN traps a hole 1.66 eV from the valence-band top, at a charge of 0. Methods can differ by half an eV or more on such a carrier, even on one structure.", "No starting structure put a second hole into the first one's distortion, so a state with two may lie lower than any here, which would deepen its level or add one.", "In the study in r²SCAN, the last hole at a charge of +1 is bound hardly more deeply, if at all, than one that traps itself in the perfect crystal, which gains 1.11 eV with its self-interaction avoided. So it may belong or pass to the host, and that charge may not be stable. In our tests on nine oxides of Zn, Cd or main-group metals, DD-RSH-CAM's gap was always wider than the measured one, by 0.7 eV on average. So this gap may be too wide, and levels may lie nearer one edge or both than is given.", "The remaining notes are on the crystal's structure and ground state.", "The crystal lies 6 meV per atom above another structure of this formula, one from the Materials Project in space group P2_1/c."]}, "run_times": {"this_property": ["Our DFT code, r²SCAN DFPT permittivity and Born charges with their ground state (24 atoms, 60 k-points, further k-points of its own for the field's response): 16 s on 16 vCPUs (AMD EPYC).", "Our DFT code, RPA@r²SCAN dielectric matrix at one q-point with its ground state (24 atoms, 4 k-points, 808 empty bands, 150 eV screening cutoff): 20 s on 16 vCPUs (AMD EPYC).", "Our DFT code, DD-RSH-CAM single point (24 atoms, 36 k-points): 42 s on 16 vCPUs (AMD EPYC).", "Our DFT code, DD-RSH-CAM's screened stand-in single point with band energies (24 atoms, 36 k-points, bands at 2 k-points): 70 s on 16 vCPUs (AMD EPYC).", "Our DFT code, r²SCAN single point (24 atoms, 60 k-points): 12 s on 4 vCPUs (AMD EPYC).", "Our DFT code, HSE06 single point with band energies (24 atoms, 36 k-points, bands at 2 k-points): 41 s on 16 vCPUs (AMD EPYC).", "Our DFT code, r²SCAN single point with band energies (24 atoms, 147 k-points, bands at 4 k-points): 20 s on 4 vCPUs (AMD EPYC).", "Our DFT code, r²SCAN DFPT Γ-point phonons, permittivity and Born charges with their ground state (24 atoms, 60 k-points, further k-points of its own for the field's response): 46 s on 16 vCPUs (AMD EPYC).", "pydefect, finite-size charge corrections, 20 runs: 2 to 7 s each on 4 vCPUs (AMD EPYC), summing to 59 s.", "Its runs, timed or not, include those on the perfect crystal, and the semilocal search for the defect's structures."]}}